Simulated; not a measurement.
{"formula": "Ca2YHfAs4", "space_group": "P2/m", "property": "Bader charges", "method": {"name": "r²SCAN, with Bader's analysis of the density", "program": "our DFT code", "known_error": "In our tests on over 100 crystals, our DFT code's and VASP's mean charges of an element differed by 0.01 e in the median, and by about 0.3 e at most, in perchlorates, where our DFT code's match a calculation with all the electrons."}, "notes": ["A Bader charge is not an oxidation state: in a salt it's usually smaller, and in an alloy it also counts how the atoms share the space.", "Our own script averages the atoms' charges, and gives any maximum of the density on a bond between two like atoms of a non-metal or metalloid to those atoms.", "Electrons between the atoms, as in an electride, count as an atom's unless the density has a maximum there.", "The values leave out spin–orbit coupling."], "structure": {"cell": {"a": 7.027, "b": 4.031, "c": 7.214, "beta": 108.65}, "sites": [["Ca", "1a", 0, 0, 0], ["Ca", "1e", 0.5, 0.5, 0], ["Y", "1f", 0, 0.5, 0.5], ["Hf", "1g", 0.5, 0, 0.5], ["As", "2m", 0.2577, 0, 0.7321], ["As", "2n", 0.2703, 0.5, 0.2743]], "relaxed_in": "r²SCAN", "starting_structure": "a calculated one from the Alexandria database"}, "values": {"mean_charges_e": {"Ca": 1.43, "Y": 1.8, "Hf": 1.89, "As": -1.64}, "mean_basin_volumes_Å3": {"Ca": 14.0, "Y": 15.3, "Hf": 14.7, "As": 33.9}}, "ground_state": {"method": "r²SCAN", "program": "our DFT code", "energy_above_hull_meV_per_atom": 58, "magnetic_order": "none"}, "run_times": {"this_property": ["Our DFT code, r²SCAN single point with Bader charges (8 atoms, 420 k-points): 10 s on 16 vCPUs (AMD EPYC)."]}}